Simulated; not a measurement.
{"formula": "MgIn2Te4", "space_group": "P-42m", "property": "Bader charges", "method": {"name": "r²SCAN+rVV10, with Bader's analysis of the density", "program": "our DFT code", "known_error": "In our tests on over 100 crystals, our DFT code's and VASP's mean charges of an element differed by 0.01 e in the median, and by about 0.3 e at most, in perchlorates, where our DFT code's match a calculation with all the electrons."}, "notes": ["A Bader charge is not an oxidation state: in a salt it's usually smaller, and in an alloy it also counts how the atoms share the space.", "Our own script averages the atoms' charges, and gives any maximum of the density on a bond between two like atoms of a non-metal or metalloid to those atoms.", "The values leave out spin–orbit coupling.", "The remaining notes are on the crystal's structure and ground state.", "The gap in r²SCAN+rVV10 is typically 20 to 30% too narrow, by our tests.", "With spin–orbit coupling a gap in r²SCAN+rVV10 is usually too narrow, so it needn't be nearer the real one than the gap without."], "structure": {"cell": {"a": 6.244, "c": 6.311}, "sites": [["Mg", "1a", 0, 0, 0], ["In", "2f", 0.5, 0, 0.5], ["Te", "4n", 0.2717, 0.2717, 0.2261]], "relaxed_in": "r²SCAN+rVV10", "starting_structure": "a calculated one from the Alexandria database"}, "values": {"mean_charges_e": {"Mg": 1.59, "In": 0.82, "Te": -0.81}, "mean_basin_volumes_Å3": {"Mg": 7.7, "In": 24.6, "Te": 47.3}}, "ground_state": {"method": "r²SCAN+rVV10", "program": "our DFT code", "energy_above_hull_meV_per_atom": 0, "magnetic_order": "none"}, "run_times": {"this_property": ["Our DFT code, r²SCAN+rVV10 single point with Bader charges (7 atoms, 150 k-points): 22 s on 4 vCPUs (AMD EPYC)."]}}